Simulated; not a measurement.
{"formula": "Cu6GaGe", "space_group": "Pmm2", "property": "electric field gradients and quadrupole couplings", "method": {"name": "r²SCAN", "program": "dft", "known_error": "In our tests on 74 crystals, 83 quadrupole couplings of various elements lay typically 10% from the measured ones, and within 25% four times in five, though small ones can be far off."}, "notes": ["The gradients are for atoms at rest. Vzz is the tensor's principal value of largest size. A coupling is the size of eQVzz/h, for the isotope's tabulated quadrupole moment Q (Stone, IAEA, INDC(NDS)-0833, 2021). A site's number counts its element's sites in the structure's order."], "caution": "Some of these results are doubtful; see the notes after them.", "values": {"sites": {"Cu1": {"Vzz_1e21_V_per_m2": -1.07, "asymmetry": 0.62, "Vzz_axis": "along c", "isotope": "63Cu", "quadrupole_coupling_size_MHz": 5.7, "highest_NQR_line_MHz": 3.03}, "Cu2": {"Vzz_1e21_V_per_m2": -1.29, "asymmetry": 0.95, "Vzz_axis": "along c", "isotope": "63Cu", "quadrupole_coupling_size_MHz": 6.88, "highest_NQR_line_MHz": 3.93}, "Cu3": {"Vzz_1e21_V_per_m2": -0.98, "asymmetry": 0.03, "Vzz_axis": "at 71° to its shortest bond (to Cu)", "isotope": "63Cu", "quadrupole_coupling_size_MHz": 5.19, "highest_NQR_line_MHz": 2.6}, "Cu4": {"Vzz_1e21_V_per_m2": 0.78, "asymmetry": 0.38, "Vzz_axis": "along its bonds to Cu and Ge", "isotope": "63Cu", "quadrupole_coupling_size_MHz": 4.15, "highest_NQR_line_MHz": 2.12}, "Ga": {"Vzz_1e21_V_per_m2": 0.8, "asymmetry": 0.44, "isotope": "69Ga", "quadrupole_coupling_size_MHz": 3.31, "highest_NQR_line_MHz": 1.71}, "Ge": {"Vzz_1e21_V_per_m2": -1.96, "asymmetry": 0.49, "isotope": "73Ge", "quadrupole_coupling_size_MHz": 9.3, "highest_NQR_line_MHz": 1.52}}}, "structure": {"cell": {"a": 4.177, "b": 5.202, "c": 4.509}, "sites": [["Cu", "1a", 0, 0, 0], ["Cu", "1d", 0.5, 0.5, 0.3314], ["Cu", "2g", 0, 0.249, 0.5004], ["Cu", "2h", 0.5, 0.2515, 0.8294], ["Ga", "1b", 0, 0.5, 0.9906], ["Ge", "1c", 0.5, 0, 0.334]], "relaxed_in": "r²SCAN", "starting_structure": "a guess, made by putting other elements into another crystal's structure, and relaxing or resizing it with learned potentials"}, "ground_state": {"method": "r²SCAN", "program": "dft", "energy_above_hull_meV_per_atom": 12, "magnetic_order": "none"}, "notes_on_the_results": {"notes": ["At Cu3, a coarser mesh of k-points changes the gradient by 7%.", "At Cu4, a coarser mesh of k-points changes the gradient by 7%.", "By Löwdin's projections, Cu1's d orbitals hold 9.75 electrons, and dxy + dx²−y² − (dxz + dyz)/2 − dz² is −0.02, with z along the axis of Vzz; Cu2's d orbitals hold 9.75 electrons, and dxy + dx²−y² − (dxz + dyz)/2 − dz² is −0.02, with z along the axis of Vzz; Cu3's d orbitals hold 9.75 electrons, and dxy + dx²−y² − (dxz + dyz)/2 − dz² is −0.02, with z along the axis of Vzz. These counts move charge from anions to cations, so they compare only between sites with like neighbours, and to about 0.03 electron. A positive imbalance makes Vzz more positive, but uneven p orbitals, which aren't counted, often outweigh it.", "At Ga and Ge, a coarser mesh of k-points may change the gradient by up to a quarter, or by 0.04 × 10²¹ V/m² where it is small.", "Where the asymmetry is near 1, Vzz's sign and axis say little.", "The remaining notes are on the crystal's structure and ground state.", "Learned potentials relaxed some other structures of this formula and put them higher, and DFT didn't calculate them, so one may still be lower."]}, "run_times": {"this_property": ["r²SCAN single point with electric field gradients, 2 runs (8 atoms): 34 s (1,872 k-points) and 54 s (4,004 k-points) on 16 vCPUs (AMD EPYC).", "r²SCAN single point (8 atoms, 882 k-points): 65 s on 4 vCPUs (AMD EPYC).", "Together these used 28 vCPU-minutes."]}}